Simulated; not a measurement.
{"formula": "ZrNb2Sb", "space_group": "Cmcm", "property": "optical response and colour of a metal", "method": {"name": "r²SCAN", "program": "dft", "known_error": "In our tests on 21 metals, its reflectance near 633 nm missed the measured one by 4 percentage points in the median, but by 19 to 28 in copper, TiN and AuAl₂, and in an earlier test by 38 in VN."}, "notes": ["The spectrum is that of independent particles, without local fields or spin–orbit coupling. The free electrons' damping isn't calculated, but taken as 0.1 eV. The transitions between bands are smeared by 0.1 eV, and their lifetimes, which would smooth peaks and dips, are left out.", "A reflectance is a flat surface's at normal incidence, and the colour is that of its mirror reflection in daylight. They and ε are means over polarisations. The film is free-standing and has that mean ε, and the sunlight is AM1.5G. The sphere is far smaller than the wavelength, and a value for a range is a mean over photon energy.", "The lowest plasmon is taken as the first energy at which ε₁ rises through zero with an ε₂ under 2, or under 5 if that zero is sharp. The strongest peak of energy loss can lie far higher. Over 8 eV ε₁ often grazes zero, so the plasmon can be many eV wide, and another zero could have counted. Its energy hasn't been tested against measurement."], "caution": "The crystal's structure or ground state is in some doubt; see the notes after the results.", "values": {"unscreened_plasma_energy_of_free_electrons_eV": 3.33, "least_unscreened_plasma_energy_over_polarisations_eV": 1.81, "polarisation_of_plasmon_and_onset": "along a", "lowest_plasmon_eV": 18.79, "interband_onset_eV": null, "reflectance_percent": {"450 nm": 51, "550 nm": 50, "633 nm": 53, "650 nm": 54}, "permittivity_at_633_nm": {"ε1": 1.5, "ε2": 20}, "interband_ε2": {"0.5 eV": 67, "0.75 eV": 53, "1 eV": 39, "1.25 eV": 36, "1.5 eV": 28, "2 eV": 20, "3 eV": 18, "5 eV": 12}, "colour_CIELAB": {"L*": 77, "a*": 2, "b*": 0, "C*": 2}, "sunlight_absorbed_by_an_opaque_piece_percent": 43, "daylight_through_a_10_nm_film_percent": 23, "width_of_hyperbolic_range_eV": 0.0, "absorption_of_a_small_sphere_in_water_um2_per_um3": {"400 to 700 nm": 13, "700 to 1350 nm": 4.6}, "mean_interband_ε2_from_800_to_2500_nm": 43}, "structure": {"cell": {"a": 3.623, "b": 20.237, "c": 4.434}, "sites": [["Zr", "4c", 0, 0.1927, 0.25], ["Nb", "4c", 0, 0.5617, 0.25], ["Nb", "4c", 0, 0.9472, 0.25], ["Sb", "4c", 0, 0.3383, 0.25]], "relaxed_in": "r²SCAN", "starting_structure": "a guess, made by putting other elements into another crystal's structure, and relaxing or resizing it with learned potentials"}, "ground_state": {"method": "r²SCAN", "program": "dft", "energy_above_hull_meV_per_atom": 4, "magnetic_order": "none"}, "notes_on_the_results": {"notes": ["The free electrons' plasma energy is 3.33 eV (3.9 along a, 1.8 along b and 3.8 along c). The plasmon is given for light polarised along a, where the crystal conducts best. That polarisation's ε₁ first rises through zero at 1.13 eV, but with an ε₂ of 31 that is too damped to count as a plasmon. The lowest zero that is sharp, or has little loss, is the plasmon at 18.79 eV.", "For light polarised along a, the ε₂ of the transitions between bands is already over 1 at 0.3 eV, the lowest energy that is looked at, so no onset is given. A clear window, in which it stays under 1 just above the plasmon, is looked for only where the plasmon lies under 5 eV.", "At 633 nm, by axis, ε is 3.7 + 22i along a, 0.93 + 22i along b and −0.29 + 18i along c. Depending on the polarisation, it reflects 53% along a, 54% along b and 52% along c, a contrast of 2 points.", "The absorption of a small sphere of it in water has no strong, clear peak between 0.5 and 5 eV, but rises to 45 μm² per μm³ by 5 eV. The sphere's plasmon needs ε₁ near −3.5 and a small ε₂.", "From 2.93 eV to 3.89 eV, ε₁ is negative for one polarisation and positive for another, and that is the widest of several such stretches. But to count as hyperbolic it has to be larger in size than ε₂ in both, and no such range is 0.05 eV wide. Within that stretch it comes nearest at 3.72 eV, where ε is −1.6 + 13i along a, 1.1 + 14i along b and 3.3 + 15i along c.", "The remaining notes are on the crystal's structure and ground state.", "Learned potentials relaxed some other structures of this formula and put them higher, and DFT didn't calculate them, so one may still be lower."]}, "run_times": {"this_property": ["r²SCAN single point with independent-particle optics (8 atoms, 400 k-points, 131 bands, k·p interpolation between the k-points): 2.2 min on 4 vCPUs (AMD EPYC)."]}}